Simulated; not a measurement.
{"formula": "CuTiPSe5", "space_group": "P-1", "property": "point defect", "of": {"defect": "interstitial Ti"}, "method": {"name": "HSE06 supercell at one k-point, with the atoms held where r²SCAN+rVV10 left them after a search in PBEsol, and corrected for its size", "program": "VASP 6.6.1, with our DFT code for the band gap and the permittivities, and pydefect 0.10.1 for the correction"}, "notes": ["Charges from +4 to +2 were calculated, in a supercell of 96 atoms whose images lie 11.4 Å apart. There, at one mean-value k-point, away from Γ, VASP relaxed nine defect structures with PBEsol, and then, with r²SCAN+rVV10, the best at each charge that the defect held. A relaxation stops, often at its first step in the second functional, once it is predicted to gain under 4 meV more in the first or 8 meV in the second, and that gain is counted. One that runs out of steps may have up to 50 meV left. The size correction (after Kumagai and Oba) uses a static permittivity of 6.7 to 19.0 by axis, from our DFT code's perturbation theory with r²SCAN. That functional gives this crystal a direct gap of only 0.40 eV, so the permittivity is a rough one, from a coarse k-mesh that avoids the points of high symmetry.", "Each charge's spin was chosen at a k-point that splits degenerate levels, and in PBEsol unless another came close there, so a higher one may be the true one. Only its likeliest places were calculated, so a lower one may have been missed. Only the nearest neighbours are listed, so longer bonds may be left out.", "The remaining notes are on the crystal's structure and ground state.", "r²SCAN+rVV10 puts Cu's and Ag's filled d levels too high, so such a compound's gap is typically 0.6 to 1.1 eV too narrow, and can close."], "caution": "Some of these results are doubtful; see the notes after them.", "structure": {"cell": {"a": 7.29, "b": 7.202, "c": 15.276, "alpha": 78.32, "beta": 89.96, "gamma": 76.75}, "sites": [["Cu", "2i", 0.0355, 0.3471, 0.3714], ["Cu", "2i", 0.447, 0.732, 0.8628], ["Ti", "2i", 0.2256, 0.4997, 0.4998], ["Ti", "2i", 0.2727, 0.5028, 0.9999], ["P", "2i", 0.0649, 0.2148, 0.1554], ["P", "2i", 0.4636, 0.6578, 0.6478], ["Se", "2i", 0.0088, 0.4596, 0.8848], ["Se", "2i", 0.0616, 0.2289, 0.529], ["Se", "2i", 0.0925, 0.0806, 0.2943], ["Se", "2i", 0.1534, 0.8667, 0.9257], ["Se", "2i", 0.2516, 0.5549, 0.3283], ["Se", "2i", 0.275, 0.4438, 0.6717], ["Se", "2i", 0.3191, 0.1395, 0.0716], ["Se", "2i", 0.4122, 0.8996, 0.7113], ["Se", "2i", 0.4393, 0.7597, 0.4997], ["Se", "2i", 0.4754, 0.612, 0.1003]], "relaxed_in": "r²SCAN+rVV10", "starting_structure": "a guess, made by putting other elements into another crystal's structure, and relaxing or resizing it with learned potentials"}, "values": {"host_band_gap_eV": 0.93, "stable_charges": null, "transition_levels": [{"charges": "+3/+2", "above_valence_band_eV": 0.13, "below_conduction_band_eV": 0.81}, {"charges": "+2/+1", "above_valence_band_eV": null, "below_conduction_band_eV": null}, {"charges": "+1/0", "above_valence_band_eV": null, "below_conduction_band_eV": null}]}, "ground_state": {"method": "r²SCAN+rVV10", "program": "our DFT code", "energy_above_hull_meV_per_atom": 0, "magnetic_order": "none"}, "notes_on_the_results": {"notes": ["VASP then ran HSE06 on three of the defect's structures and on the perfect cell, with the atoms held. Those are the states that were stable in r²SCAN or might become so, with any other spin that lay lowest in PBEsol but that neither of the two could hold, and the hybrid hasn't tested any other charge. The valence-band top is the perfect cell's highest level, moved by r²SCAN's step from its k-point to the true top, and the gap of 0.9 eV is HSE06's by our DFT code.", "As the Fermi level rises through the gap, the defect's charge seems to go from +3 to +2, then +1, then 0. (+3/+2) lies 0.13 eV above the valence-band top and 0.81 eV below the conduction-band bottom. (+2/+1) isn't settled: at a charge of +1, no state was found that holds its electron, but with a calculated band mass of 1.2 free-electron masses that would be bound too tightly for a hydrogen-like model. (+1/0) isn't settled: at a charge of +1, no state was found that holds its electron, but with a calculated band mass of 1.2 free-electron masses that would be bound too tightly for a hydrogen-like model. It isn't known whether the defect can turn negative.", "Counting from the valence-band top, the study from r²SCAN+rVV10's energies, in the same gap, has (+3/+2) at 0.04 eV; (+2/+1) not settled; (+1/0) not settled. Not all of that study's levels are settled.", "At a charge of +3, with one unpaired electron and 60% of the atoms' spin on one Ti, one P and one Se, it has 5 Se at 2.34 to 2.77 Å, and one Se atom has moved 1.0 Å away from it. At a charge of +2, it has 5 Se at 2.34 to 2.77 Å, and one Se atom has moved 0.9 Å away from it.", "Where Ti has a partly filled d or f shell, its levels are less sure, since its structures and spins come from semilocal functionals, and a hybrid too can misplace such a shell. That near the valence-band top, and at so high a charge, (+3/+2) may not lie in the gap at all, given the error of the correction for the cell's size."], "on_the_method": {"known_error": "This sort of defect wasn't checked systematically, but donors' levels deeper than 0.1 eV were 0.3 eV from measured ones on average, and anion vacancies' 0.5 eV."}}, "run_times": {"this_property": ["Our DFT code, r²SCAN single point, 2 runs (32 atoms): 12 s (16 k-points) and 31 s (60 k-points) on 16 vCPUs (AMD EPYC).", "Our DFT code, r²SCAN single point with band energies, 3 runs (32 atoms): from 21 s (24 k-points, bands at 4 k-points) to 87 s (36 k-points, bands at 134 k-points) on 16 vCPUs, summing to 2.4 min.", "Our DFT code, HSE06 single point with band energies (32 atoms, 12 k-points, bands at 2 k-points): 5.8 min on 32 vCPUs (Intel Xeon).", "Our DFT code, HSE06 single point (32 atoms, 12 k-points): 4.2 min on 32 vCPUs (Intel Xeon).", "Our DFT code, r²SCAN DFPT permittivity and Born charges with their ground state (32 atoms, 12 k-points): 32 min on 16 vCPUs (AMD EPYC).", "Our DFT code, r²SCAN DFPT Γ-point phonons with their ground state (32 atoms, 12 k-points): 2.6 min on 16 vCPUs (AMD EPYC).", "pydefect, finite-size charge corrections, 15 runs: 2 to 3 s each on 4 vCPUs, summing to 40 s.", "Its runs, timed or not, include those on the perfect crystal, and the semilocal search for the defect's structures."]}}